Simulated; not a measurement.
{"formula": "KGaGeTe3", "space_group": "Cmcm", "property": "optical response and colour of a metal", "method": {"name": "r²SCAN+rVV10", "program": "dft", "known_error": "In our tests on 21 metals, its reflectance near 633 nm missed the measured one by 4 percentage points in the median, but by 19 to 28 in copper, TiN and AuAl₂, and in an earlier test by 38 in VN."}, "notes": ["The spectrum is that of independent particles, without local fields or spin–orbit coupling. The free electrons' damping isn't calculated, but taken as 0.1 eV. The transitions between bands are smeared by 0.1 eV, and their lifetimes, which would smooth peaks and dips, are left out.", "A reflectance is a flat surface's at normal incidence, and the colour is that of its mirror reflection in daylight. They and ε are means over polarisations. The film is free-standing and has that mean ε, and the sunlight is AM1.5G. The sphere is far smaller than the wavelength, and a value for a range is a mean over photon energy."], "caution": "Some of these results are doubtful; see the notes after them.", "structure": {"cell": {"a": 4.313, "b": 15.425, "c": 11.231}, "sites": [["K", "4c", 0, 0.2527, 0.25], ["Ga", "4c", 0, 0.5446, 0.25], ["Ge", "4a", 0, 0, 0], ["Te", "4c", 0, 0.9385, 0.25], ["Te", "8f", 0, 0.3692, 0.5529]], "relaxed_in": "r²SCAN+rVV10", "starting_structure": "a calculated one from the Open Quantum Materials Database"}, "values": {"unscreened_plasma_energy_of_free_electrons_eV": null, "polarisation_of_plasmon_and_onset": "none, as they are those of the mean ε", "lowest_plasmon_eV": null, "interband_onset_eV": 0.58, "reflectance_percent": {"450 nm": 40, "550 nm": 41, "633 nm": 39, "650 nm": 38}, "permittivity_at_633_nm": {"ε1": 14, "ε2": 6.0}, "interband_ε2": {"0.5 eV": 0.15, "0.75 eV": 7.1, "1 eV": 4.0, "1.25 eV": 3.1, "1.5 eV": 4.3, "2 eV": 6.0, "3 eV": 13, "5 eV": 9.1}, "colour_CIELAB": {"L*": 69, "a*": -1, "b*": 0, "C*": 1}, "sunlight_absorbed_by_an_opaque_piece_percent": 63, "daylight_through_a_10_nm_film_percent": 38, "width_of_hyperbolic_range_eV": 0.0, "absorption_of_a_small_sphere_in_water_um2_per_um3": {"400 to 700 nm": 6.3, "700 to 1350 nm": 1.4}, "mean_interband_ε2_from_800_to_2500_nm": 4.0}, "ground_state": {"method": "r²SCAN+rVV10", "program": "dft", "energy_above_hull_meV_per_atom": 39, "magnetic_order": "none"}, "notes_on_the_results": {"notes": ["In this method it is a semimetal, whose few free carriers depend on how the Fermi level is smeared. Their plasma energy comes out about 0.4 eV (0.3 along a, 0.1 along b and 0.5 along c), which is too rough to count as a value, and the plasmon gets none either.", "Up to 8 eV, the mean ε₂ of the transitions between bands has local peaks of 7.6 at 0.8 eV and 17 at 3.6 eV. It first reaches 1 at 0.58 eV.", "At 633 nm, by axis, ε is 20 + 2.2i along a, 13 + 0.48i along b and 9.3 + 15i along c. Depending on the polarisation, it reflects 41% along a, 31% along b and 44% along c, a contrast of 12 points by the unrounded values.", "The absorption of a small sphere of it in water has no strong, clear peak between 0.5 and 5 eV, but rises to 57 μm² per μm³ by 5 eV. The sphere's plasmon needs ε₁ near −3.5 and a small ε₂.", "From 4.68 eV to 5.06 eV, ε₁ is negative for one polarisation and positive for another, and that is the widest of several such stretches. But to count as hyperbolic it has to be larger in size than ε₂ in both, and no such range is 0.05 eV wide. Within that stretch it comes nearest at 4.84 eV, where ε is −2.8 + 7.4i along a, 0.60 + 10i along b and −0.55 + 9.9i along c.", "The remaining notes are on the crystal's structure and ground state.", "The ground state's bands, in r²SCAN+rVV10, touch or overlap only slightly, and that functional can close a real gap."]}, "run_times": {"this_property": ["r²SCAN+rVV10 single point with independent-particle optics (12 atoms, 160 k-points, 40-point k-mesh for the optics, 186 bands, k·p interpolation between the k-points): 51 s on 16 vCPUs (Intel Xeon)."]}}